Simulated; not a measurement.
{"formula": "MnAl12", "space_group": "Im-3", "property": "magnetic moments under pressure", "method": {"name": "r²SCAN, from cells of slightly less and more volume with the shape and atoms relaxed, at 0 K", "program": "dft", "known_error": "In our tests of r²SCAN on three strongly magnetic metals, the net moment's fall with pressure was within 12% of the measured one in two of them, but three times too small in YFe₂, and in 29 crystals whose d ln m/d ln V was 1 or more, another meta-GGA found no magnetic order in half, and typically differed by a factor of two in the rest."}, "notes": ["The remaining notes are on the crystal's structure and ground state.", "r²SCAN can give a metal moments that are too large, or that the real one lacks, and can choose the wrong order."], "structure": {"cell": {"a": 7.457}, "sites": [["Mn", "2a", 0, 0, 0], ["Al", "24g", 0, 0.1868, 0.3042]], "relaxed_in": "r²SCAN", "starting_structure": "a calculated one from the Materials Project"}, "values": {"log_moment_slope_with_log_volume": 3.96, "hydrostatic_bulk_modulus_GPa": 81.4}, "ground_state": {"method": "r²SCAN", "program": "dft", "energy_above_hull_meV_per_atom": 3, "magnetic_order": "antiferromagnetic"}, "notes_on_the_results": {"notes": ["With 2% less and more volume (steps of 0.02 in ln V), and the shape and atoms relaxed, in the same magnetic order, the pressure changes by +1.69 and −1.56 GPa, which is a bulk modulus of 81.4 GPa.", "The integral of the spin density's size, which is 0.24 μB per atom, changes by −8.55% when squeezed and by +7.28% when stretched, so d ln m/d ln V is 3.96."]}, "run_times": {"this_property": ["r²SCAN relaxation in a fixed cell, 3 runs (26 atoms, 250 k-points, spin-polarised): from 17 s (2 steps) to 19 s (3 steps) on 16 vCPUs (AMD EPYC), summing to 54 s."]}}